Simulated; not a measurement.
{"formula": "YIr2Al2", "space_group": "P4/nmm", "property": "Mössbauer parameters", "of": {"nucleus": "193Ir"}, "method": {"name": "r²SCAN", "program": "dft", "known_error": "These runs use's own PAW data, which differ from the ground state's."}, "notes": ["Spin–orbit coupling is left out, which can move the gradients at and beside Ir. In our tests it moved some heavy elements' by next to nothing, and Bi's in Bi₂Se₃ by over half."], "values": {"sites": {"Ir1": {"isomer_shift_mm_per_s": 0.48, "quadrupole_splitting_mm_per_s": 5.06, "Vzz_1e21_V_per_m2": 32.8, "asymmetry": 0, "Vzz_axis": "along c"}, "Ir2": {"isomer_shift_mm_per_s": 1.74, "quadrupole_splitting_mm_per_s": -0.87, "Vzz_1e21_V_per_m2": -5.62, "asymmetry": 0, "Vzz_axis": "along c (towards a neighbouring Al)"}}, "mean_isomer_shift_mm_per_s": 1.11}, "structure": {"origin_choice": 2, "cell": {"a": 4.219, "c": 10.022}, "sites": [["Y", "2c", 0.25, 0.25, 0.2354], ["Ir", "2a", 0.75, 0.25, 0], ["Ir", "2c", 0.25, 0.25, 0.6331], ["Al", "2b", 0.75, 0.25, 0.5], ["Al", "2c", 0.25, 0.25, 0.8771]], "relaxed_in": "r²SCAN", "starting_structure": "a calculated one from the Alexandria database"}, "ground_state": {"method": "r²SCAN", "program": "dft", "energy_above_hull_meV_per_atom": 35, "magnetic_order": "none"}, "notes_on_the_results": {"notes": ["The parameters are for atoms at rest. Velocities are for the γ ray of 73 keV. The splitting has the sign of eQVzz, for the ground level's tabulated quadrupole moment Q of +751 mb (Stone, IAEA, INDC(NDS)-0833, 2021). A site's number counts its element's sites in the structure's order.", "By Löwdin's projections in the DFT code, Ir1's d orbitals hold 8.19 electrons, and dxy + dx²−y² − (dxz + dyz)/2 − dz² is −0.15, with z along the axis of Vzz; Ir2's d orbitals hold 8.32 electrons, and dxy + dx²−y² − (dxz + dyz)/2 − dz² is +0.02, with z along the axis of Vzz. These counts move charge from anions to cations, so they compare only between sites with like neighbours, and to about 0.03 electron. A positive imbalance makes Vzz more positive, but uneven p orbitals, which aren't counted, often outweigh it.", "The isomer shift is against Ir metal, from the density at the nucleus by a straight line that is fitted to the measured shifts of 7 sites. So few sites make the known error itself unsure, and five of them are complex ions, which we calculated in salts of our own choice."]}, "run_times": {"this_property": ["r²SCAN single point with electric field gradients (10 atoms, 2,250 k-points): 1.8 min on 4 vCPUs (Intel Xeon).", "r²SCAN single point with electric field gradients on a coarser k-mesh as a check (10 atoms, 1,024 k-points): 19 s on 4 vCPUs (Intel Xeon).", "r²SCAN single point (10 atoms, 486 k-points): 26 s on 4 vCPUs (Intel Xeon).", "Together these used 10 vCPU-minutes."]}}